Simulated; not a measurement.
{"formula": "SbO2F", "space_group": "Cc", "property": "point defect", "of": {"defect": "Si on Sb's site"}, "method": {"name": "HSE06 supercell at one k-point, with the atoms held where r²SCAN left them after a search in PBEsol, and corrected for its size", "program": "VASP 6.6.1, with our DFT code for the band gap and the permittivities, and pydefect 0.10.1 for the correction"}, "notes": ["Charges from +1 to −1 were calculated, in a supercell of 64 atoms whose images lie 10.1 Å apart. There, at one mean-value k-point, away from Γ, VASP relaxed twelve defect structures with PBEsol, and then, with r²SCAN, the best at each charge that the defect held. A relaxation stops, often at its first step in the second functional, once it is predicted to gain under 4 meV more in the first or 8 meV in the second, and that gain is counted. One that runs out of steps may have up to 50 meV left. The size correction (after Kumagai and Oba) uses a static permittivity of 8.8 to 14.1 by axis.", "VASP then ran HSE06 on three of the defect's structures and on the perfect cell, with the atoms held. Those are the states that were stable in r²SCAN or might become so, and the hybrid hasn't tested any other charge. The valence-band top is the perfect cell's highest level, moved by r²SCAN's step from its k-point to the true top, and the gap of 3.2 eV is HSE06's by our DFT code. These values leave out spin–orbit coupling, which hardly changes the ground state's gap.", "This Si has no valence electron left to give once the defect's charge is −1, so at +1 the further holes are on the host's atoms. Only the nearest neighbours are listed, so longer bonds may be left out.", "The remaining notes are on the crystal's structure and ground state.", "The gap in r²SCAN is typically 20 to 30% too narrow, by our tests."], "caution": "Some of these results are doubtful; see the notes after them.", "values": {"host_band_gap_eV": 3.23, "stable_charges": [1, -1], "transition_levels": [{"charges": "+1/-1", "above_valence_band_eV": 1.26, "below_conduction_band_eV": 1.97}]}, "structure": {"cell": {"a": 8.618, "b": 5.17, "c": 5.468, "beta": 124.58}, "sites": [["Sb", "4a", 0, 0.2185, 0], ["O", "4a", 0.0665, 0.0781, 0.7489], ["O", "4a", 0.2403, 0.3804, 0.2622], ["F", "4a", 0.4315, 0.0559, 0.7495]], "relaxed_in": "r²SCAN", "starting_structure": "a calculated one from the Materials Project"}, "ground_state": {"method": "r²SCAN", "program": "our DFT code", "energy_above_hull_meV_per_atom": 24, "magnetic_order": "none"}, "notes_on_the_results": {"notes": ["As the Fermi level rises through the gap, the defect's charge goes from +1 to −1. (+1/−1) lies 1.26 eV above the valence-band top and 1.97 eV below the conduction-band bottom. It takes more than one electron at once (negative U), and there the charge 0 lies 0.16 eV higher.", "Counting from the valence-band top, the study from r²SCAN's energies, in the same gap, has (+1/0) at 1.22 eV; (0/−1) at 1.34 eV.", "At a charge of −1, it has 4 O at 1.63 to 1.68 Å, where Sb had 4 O at 1.91 Å and 2 F at 2.09 to 2.12 Å (of which 2 F are now 2.56 to 2.67 Å away), and lies 0.4 Å off the site. At a charge of +1, it has 4 O at 1.60 to 1.85 Å and 1 F at 1.66 Å, where Sb had 4 O at 1.91 Å and 2 F at 2.09 to 2.12 Å (of which 1 F is now 2.66 Å away), and lies 0.5 Å off the site, and one O atom has moved 1.0 Å off its site, and two O have formed a bond of 1.48 Å.", "HSE06 often makes so wide a gap too narrow, by a few tenths of an eV or, in the widest, by over 2 eV, so levels may lie further from one edge or both than is given, and one just inside the true gap may be missed.", "The remaining notes are on the crystal's structure and ground state.", "The crystal lies 24 meV per atom above another structure of this formula, one from our own calculations in space group P2_1/c, whose strongest bonds, judged by their lengths, form layers."], "on_the_method": {"known_error": "Only two deep acceptors' levels were checked, which were 0.06 and 0.13 eV deeper than measured."}}, "run_times": {"this_property": ["Our DFT code, r²SCAN single point (8 atoms, 100 k-points): 8 s on 4 vCPUs (Intel Xeon 6975P-C).", "Our DFT code, HSE06 single point with band energies (8 atoms, 100 k-points, bands at 2 k-points): 24 s on 16 vCPUs (Intel Xeon).", "Our DFT code, r²SCAN single point with band energies (8 atoms, 196 k-points, bands at 4 k-points): 11 s on 4 vCPUs (Intel Xeon).", "Our DFT code, r²SCAN DFPT Γ-point phonons, permittivity and Born charges with their ground state (8 atoms, 144 k-points, further k-points of its own for the field's response): 36 s on 16 vCPUs (Intel Xeon).", "pydefect, finite-size charge corrections, 14 runs: 1 to 4 s each on 4 vCPUs, summing to 31 s.", "Its runs, timed or not, include those on the perfect crystal, and the semilocal search for the defect's structures."]}}